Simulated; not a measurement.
{"formula": "La4Os6O19", "space_group": "I23", "property": "Mössbauer parameters", "of": {"nucleus": "189Os"}, "method": {"name": "r²SCAN", "program": "dft", "known_error": "These runs use the DFT code's usual PAW data, as the ground state did."}, "notes": ["The parameters are for atoms at rest. Velocities are for the γ ray of 36.2 keV. The coupling is eQVzz, for the ground level's tabulated quadrupole moment Q of +860 mb (Stone, IAEA, INDC(NDS)-0833, 2021).", "The hyperfine field rests on the calculated magnetic order, leaves out its orbital and dipolar parts, which can be as large, and isn't given as a value. It has hardly been tested at this nucleus, and may be several times off.", "The isomer shift is against a source of ¹⁸⁹Ir, from the density at the nucleus by a straight line that is fitted to the measured shifts of 5 sites. So few sites, none of them in an alloy, make the known error itself unsure, and three of them are complex ions, which we calculated in salts of our own choice. We haven't compared this nucleus's calculated couplings with measured ones.", "Spin–orbit coupling is left out, which can move the gradients at and beside Os. In our tests it moved some heavy elements' by next to nothing, and Bi's in Bi₂Se₃ by over half.", "The gradients are those of the magnetic state, whose order, uneven filling of the orbitals or slight distortion can give a site a gradient or an asymmetry that the structure's symmetry forbids.", "The gradient at Os depends on how its open d shell is filled, which spin–orbit coupling, left out here, can change. In our tests on four salts of Fe with nearly degenerate d orbitals, the splittings were mostly 1.6 to 3 times too large.", "Where the asymmetry is near 1, the signs and Vzz's axis say little.", "A range runs over a site's atoms, which the magnetic state makes differ.", "The remaining notes are on the crystal's structure and ground state.", "Without a U, r²SCAN can turn an insulating oxide or halide with moments into a metal.", "The magnetic orders were compared without spin–orbit coupling, which is strong on Os, and can change which is lowest.", "r²SCAN can give a metal moments that are too large, or that the real one lacks, and can choose the wrong order."], "caution": "The crystal's structure or ground state is in some doubt; see the notes after the results.", "structure": {"cell": {"a": 9.048}, "sites": [["La", "8c", 0.1594, 0.1594, 0.1594], ["Os", "12e", 0.3649, 0.5, 0], ["O", "2a", 0, 0, 0], ["O", "12d", 0.3237, 0, 0], ["O", "24f", 0.0226, 0.3441, 0.7169]], "relaxed_in": "r²SCAN", "starting_structure": "a measured one from the Crystallography Open Database"}, "values": {"sites": {"Os": {"isomer_shift_mm_per_s": {"from": 0.14, "to": 0.32}, "quadrupole_coupling_mm_per_s": {"from": -12.86, "to": 14.31}, "Vzz_1e21_V_per_m2": {"from": -18.1, "to": 20.1}, "asymmetry": {"from": 0.53, "to": 0.9}, "Vzz_axis": "along ⟨100⟩", "contact_hyperfine_field_T": null}}}, "ground_state": {"method": "r²SCAN", "program": "dft", "energy_above_hull_meV_per_atom": 0, "magnetic_order": "ferrimagnetic"}, "notes_on_the_results": {"notes": ["At Os the calculation gives a contact hyperfine field of −50.0 to +43.8 T, counted as positive along the crystal's net spin moment.", "By Löwdin's projections in the DFT code, Os's d orbitals hold 5.93 electrons, and dxy + dx²−y² − (dxz + dyz)/2 − dz² is +0.33, with z along the axis of Vzz. These counts move charge from anions to cations, so they compare only between sites with like neighbours, and to about 0.03 electron. A positive imbalance makes Vzz more positive, but uneven p orbitals, which aren't counted, often outweigh it.", "The remaining notes are on the crystal's structure and ground state.", "In its magnetic order, a distortion shifts atoms by up to 0.01 Å, which is averaged out in the structure that is given."]}, "run_times": {"this_property": ["r²SCAN single point with electric field gradients (29 atoms, 256 k-points, spin-polarised): 2.5 min on 16 vCPUs (Intel Xeon).", "r²SCAN single point with electric field gradients on a coarser k-mesh as a check (29 atoms, 192 k-points, spin-polarised): 4.3 min on 16 vCPUs (Intel Xeon).", "r²SCAN single point (29 atoms, 256 k-points, spin-polarised): 2.2 min on 16 vCPUs (AMD EPYC).", "Together these used 2.4 vCPU-hours."]}}